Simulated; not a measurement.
{"formula": "Nb2O5", "space_group": "C2/m", "property": "point defect", "of": {"defect": "S on O's site", "site": ["O", "4i", 0.1487, 0, 0.512]}, "method": {"name": "DD-RSH-CAM supercell at one k-point, with the atoms relaxed from where r²SCAN left them after a search in PBEsol, and corrected for its size, with r²SCAN's changes of energy in a larger supercell of 140 atoms", "program": "VASP 6.6.1, with our DFT code for the band gap and the permittivities, and pydefect 0.10.1 for the correction", "known_error": "This sort of defect wasn't checked systematically, but donors' levels deeper than 0.1 eV were 0.4 eV from measured ones on average, and anion vacancies' 0.2 eV; those tests had no larger supercell and no relaxation in the hybrid."}, "notes": ["No charge more positive than +4 was calculated, though it may reach one, so a level may be missing. An electron that might trap itself beside it wasn't sought. Only the nearest neighbours are listed, so longer bonds may be left out. An element's sites are numbered in the order in which the structure lists them.", "The remaining notes are on the crystal's structure and ground state.", "The gap in r²SCAN is typically 20 to 30% too narrow, by our tests."], "caution": "The crystal's structure or ground state is in some doubt; see the notes after the results.", "structure": {"cell": {"a": 12.895, "b": 3.824, "c": 3.983, "beta": 90.7}, "sites": [["Nb", "4i", 0.1463, 0, 0.0664], ["O", "2a", 0, 0, 0], ["O", "4i", 0.1487, 0, 0.512], ["O", "4i", 0.3152, 0, 0.996]], "relaxed_in": "r²SCAN", "starting_structure": "a calculated one from the Materials Project"}, "values": {"host_band_gap_eV": 5.03, "stable_charges": [4, 0], "further_charges_may_be_stable": true, "transition_levels": [{"charges": "+4/0", "above_valence_band_eV": 3.8, "below_conduction_band_eV": 1.23}]}, "ground_state": {"method": "r²SCAN", "program": "our DFT code", "energy_above_hull_meV_per_atom": 8, "magnetic_order": "none"}, "notes_on_the_results": {"notes": ["Charges from +4 to −2 were calculated, in a supercell of 63 atoms whose images lie 9.5 Å apart. There, at one mean-value k-point, away from Γ, VASP relaxed 99 defect structures with PBEsol, and then, with r²SCAN, the best at each charge that the defect held. A relaxation stops, often at its first step in the second functional, once it is predicted to gain under 4 meV more in the first or 8 meV in the second, and that gain is counted. One that runs out of steps may have up to 50 meV left. The size correction (after Kumagai and Oba) uses a static permittivity of 12 to 27 by axis. Each of three sites of O had its own search through the charges. The numbers here are for the site O2, on which the defect costs least in r²SCAN, to within 0.1 eV, in mid-gap.", "VASP then relaxed the perfect cell and five of the defect's structures in DD-RSH-CAM, on the same lattice. The perfect cell's atoms moved by up to 0.05 Å, which gained 0.28 eV, and the defect's structures were given the same moves beforehand. The valence-band top is the perfect cell's highest level, moved by r²SCAN's step from its k-point to the true top. The gap of 5.03 eV is DD-RSH-CAM's by our DFT code on r²SCAN's structure, plus the 0.16 eV by which relaxing widened it at the cell's k-point. DD-RSH-CAM's share of exact exchange falls from 100% at short range to 21% at long range, which is the inverse of the crystal's electronic permittivity, and is half way between at 0.4 Å. Where a band edge is made of d levels whose shell isn't full, DD-RSH-CAM's gap can be far too wide: by 1 to 3 eV in the monoxides from MnO to NiO (Liu et al., 2020, J. Phys.: Condens. Matter 32, 015502). In our tests it is 0.7 eV too wide in TiO₂, whose shell is empty, and in LiCoO₂, whose cobalt has no moment, it is 6.5 eV where HSE06 gives 4.2.", "With r²SCAN, VASP also relaxed the states that are stable or nearly so in a larger supercell, of 140 atoms whose images lie 12.9 Å apart, and corrected them likewise. That changed their energies by +0.04 eV at +4, −0.19 eV at +3, −0.02 eV at +2, +0.27 eV at +1 and +0.21 eV at 0. DD-RSH-CAM wasn't run in that cell, and its energies at those charges are given the same changes.", "As the Fermi level rises through the gap, the defect's charge goes from +4 to 0. (+4/0) lies 3.80 eV above the valence-band top and 1.23 eV below the conduction-band bottom. It takes more than one electron at once (negative U), and there the charge +3 lies 1.14 eV higher, +2 lies 0.38 eV higher and +1 lies 0.74 eV higher. No negative state was found to be stable in the gap.", "Counting from the valence-band top, the study from r²SCAN's energies, in HSE06's gap of 3.7 eV, has (+4/0) at 2.69 eV. That puts (+4/0) 1.03 eV below HSE06's conduction-band bottom.", "At a charge of 0, it has 2 Nb at 2.21 to 2.50 Å, where O had 2 Nb at 1.75 to 2.23 Å, and lies 0.9 Å off the site. At a charge of +4, it has 2 O at 1.52 Å, where O had 1 Nb at 1.75 Å (of which 1 Nb is now 2.61 Å away), and lies 1.3 Å off the site, and 2 O atoms have moved 0.8 Å towards the defect's site.", "At a charge of +2 it can rearrange, but the best such structure that was found misses being stable by 0.38 eV where it comes nearest: it has 1 O at 1.58 Å, where O had 1 Nb at 1.75 Å (of which 1 Nb is now 2.43 Å away), and lies 0.9 Å off the site, and one O atom has moved 0.9 Å towards the defect's site.", "The defect's own relaxation in DD-RSH-CAM gained 0.45 eV at +4, 0.48 eV at +3, 0.28 eV at +2, 0.19 eV at +1 and 0.20 eV at 0.", "The levels on the other sites are only for information, and are from r²SCAN's energies in the first supercell, counted from HSE06's valence-band top. On O3 it costs 2.53 eV more in mid-gap, and has (+4/0) at 2.14 eV. On O1 it costs 1.49 eV more in mid-gap, and has (+4/+2) at 2.21 eV; (+2/0) at 2.67 eV; (0/−2) at 3.41 eV.", "The remaining notes are on the crystal's structure and ground state.", "The crystal lies 8 meV per atom above another structure of this formula, a measured one (COD 1528678) in space group C2/c."]}, "run_times": {"this_property": ["Our DFT code, r²SCAN DFPT permittivity and Born charges with their ground state (7 atoms, 100 k-points, further k-points of its own for the field's response): 14 s on 16 vCPUs (AMD EPYC).", "Our DFT code, RPA@r²SCAN dielectric matrix at one q-point with its ground state (7 atoms, 6 k-points, 881 empty bands, 150 eV screening cutoff): 12 s on 4 vCPUs (AMD EPYC).", "Our DFT code, DD-RSH-CAM single point (7 atoms, 100 k-points): 22 s on 16 vCPUs (AMD EPYC).", "Our DFT code, DD-RSH-CAM's screened stand-in single point with band energies (7 atoms, 100 k-points, bands at 3 k-points): 26 s on 16 vCPUs (AMD EPYC).", "Our DFT code, r²SCAN single point (7 atoms, 100 k-points): 2 s on 4 vCPUs (AMD EPYC 9R45).", "Our DFT code, HSE06 single point with band energies (7 atoms, 100 k-points, bands at 3 k-points): 19 s on 16 vCPUs (AMD EPYC).", "Our DFT code, r²SCAN single point with band energies (7 atoms, 192 k-points, bands at 4 k-points): 5 s on 4 vCPUs (Intel Xeon Platinum 8488C).", "Our DFT code, r²SCAN DFPT Γ-point phonons, permittivity and Born charges with their ground state (7 atoms, 100 k-points, further k-points of its own for the field's response): 43 s on 4 vCPUs (Intel Xeon 6975P-C).", "pydefect, finite-size charge corrections, 120 runs: 2 to 5 s each on 4 vCPUs, summing to 4.4 min.", "Its runs, timed or not, include those on the perfect crystal, and the semilocal search for the defect's structures."]}}